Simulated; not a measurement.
{"material": "amorphous Lu₀.₇Al₀.₃O₁.₅ on 4H-SiC", "family": "amorphous insulators on GaN and silicon carbide", "design": {"channel": "4H-SiC", "host": "Lu", "guest": "Al", "share": 0.3, "nitrogen": 0}, "what": "one periodic stack of amorphous Lu₀.₇Al₀.₃O₁.₅ and 4H-SiC(0001), with two interfaces", "formula": "Al12Lu28C120H24O72Si120", "method": "Quenched from the melt with the learned potential PET-MAD, and partly relaxed in r²SCAN with the channel's inner planes held. The barriers use this stack's line-up, HSE06 edges for the channel, and dielectric-dependent PBE0 edges for the vibrating glass. The channel is two mirrored halves, whose backs are capped with hydrogen and face each other across a gap.", "check_against_measurements": {"summary": "Barriers for holes were compared with 18 photoemission values from three groups, mostly of simple oxides on GaN. A change of insulator within one group's values was 0.63 eV off, against 1.03 eV for predicting no change, but among the metal oxides alone it was hardly better than predicting no change. Barriers for electrons failed the same check (1.6 eV off, no better than no change), and oxynitrides, the interface's own dipole and the other properties are unchecked.", "properties": {"barrier for holes": {"bar": "missed, with an error in a change of 0.63 eV, where 0.5 was allowed and predicting no change gives 1.03", "least_change_taken_as_resolved": "0.65 eV"}}, "failed": {"barrier for electrons": "an error in a change of 1.63 eV, against a bar of 0.50 and 1.60 for predicting no change"}}, "known_limit": "Against 12 measured cases on GaN and SiC, ten of this method's conduction edges were within about 0.8 eV, as often high as low. MgO's was about 3 eV too low, and that of an oxide of Al and Ti 1.5 eV too high. So a change in the barrier for electrons between insulators was no better than predicting none.", "caveats": ["By our own rule, a cell is partly crystallised if its cations' strongest Bragg peak is over half a perfect crystal's. Glassy ones have 0.15 to 0.4 of it, and some lie between.", "The hybrid's gaps of these glasses can miss those of real films by about 2 eV either way. Silica's is 9.9 eV against a measured 8.9 (Afanas'ev and Stesmans, 2000), and MgO's barriers on GaN are 2.3 eV for holes and 0.1 for electrons, against a measured 1.2 and 2.8 (Supardan and colleagues, 2019)."], "quench_ps": 13.8, "partly_crystallised": false, "strongest_bragg_peak_of_the_cations": 0.218, "barriers_ev": {"electrons": 0.829, "holes": 2.171}, "r2scan_gap_at_one_k_point_ev": 2.895, "largest_force_left_ev_angstrom": 0.086, "structure_from_learned_potential": {"lattice_angstrom": [[9.228, 5.328, 0.0], [-9.228, 5.328, 0.0], [0.0, 0.0, 44.148]], "sites_fractional": [["Si", 0.0006, 0.513, 0.6185], ["Si", 0.1674, 0.8382, 0.6199], ["Si", 0.0024, 0.0032, 0.6226], ["Si", 0.1653, 0.3381, 0.6212], ["Si", 0.3338, 0.6751, 0.6211], ["Si", 0.3381, 0.1739, 0.6218], ["Si", 0.5013, 0.5086, 0.6217], ["Si", 0.6666, 0.8428, 0.6213], ["Si", 0.5003, 0.0087, 0.6203], ["Si", 0.6711, 0.3465, 0.6192], ["Si", 0.8321, 0.672, 0.6199], ["Si", 0.8336, 0.1685, 0.6215], ["C", 0.1694, 0.6736, 0.6056], ["C", 0.3335, 0.006, 0.6063], ["C", 0.1681, 0.1714, 0.608], ["C", 0.3328, 0.5056, 0.6075], ["C", 0.5003, 0.8405, 0.6067], ["C", 0.5008, 0.3409, 0.6068], ["C", 0.6662, 0.6745, 0.6068], ["C", 0.8362, 0.0043, 0.6072], ["C", 0.6692, 0.1742, 0.6071], ["C", 0.8348, 0.5088, 0.6046], ["C", 0.0003, 0.8378, 0.6067], ["C", 0.9987, 0.3396, 0.6074], ["Si", 0.1675, 0.6679, 0.5631], ["Si", 0.3333, 0.0011, 0.5636], ["Si", 0.1669, 0.1672, 0.5644], ["Si", 0.3332, 0.5008, 0.5641], ["Si", 0.5, 0.8343, 0.5638], ["Si", 0.4996, 0.3345, 0.5638], ["Si", 0.6663, 0.668, 0.5639], ["Si", 0.834, 0.0005, 0.5641], ["Si", 0.6672, 0.1678, 0.5639], ["Si", 0.8334, 0.5014, 0.5627], ["Si", 0.9999, 0.8343, 0.5638], ["Si", 0.9996, 0.3341, 0.564], ["C", 0.1667, 0.5, 0.5496], ["C", 0.3333, 0.8333, 0.5496], ["C", 0.1667, 1.0, 0.5496], ["C", 0.3333, 0.3333, 0.5496], ["C", 0.5, 0.6667, 0.5496], ["C", 0.5, 0.1667, 0.5496], ["C", 0.6667, 0.5, 0.5496], ["C", 0.8333, 0.8333, 0.5496], ["C", 0.6667, 1.0, 0.5496], ["C", 0.8333, 0.3333, 0.5496], ["C", 0.0, 0.6667, 0.5496], ["C", 0.0, 0.1667, 0.5496], ["Si", 0.1667, 0.5, 0.5067], ["Si", 0.3333, 0.8333, 0.5067], ["Si", 0.1667, 1.0, 0.5067], ["Si", 0.3333, 0.3333, 0.5067], ["Si", 0.5, 0.6667, 0.5067], ["Si", 0.5, 0.1667, 0.5067], ["Si", 0.6667, 0.5, 0.5067], ["Si", 0.8333, 0.8333, 0.5067], ["Si", 0.6667, 1.0, 0.5067], ["Si", 0.8333, 0.3333, 0.5067], ["Si", 0.0, 0.6667, 0.5067], ["Si", 0.0, 0.1667, 0.5067], ["C", 0.1667, 0.6667, 0.4924], ["C", 0.3333, 0.0, 0.4924], ["C", 0.1667, 0.1667, 0.4924], ["C", 0.3333, 0.5, 0.4924], ["C", 0.5, 0.8333, 0.4924], ["C", 0.5, 0.3333, 0.4924], ["C", 0.6667, 0.6667, 0.4924], ["C", 0.8333, 0.0, 0.4924], ["C", 0.6667, 0.1667, 0.4924], ["C", 0.8333, 0.5, 0.4924], ["C", 0.0, 0.8333, 0.4924], ["C", 0.0, 0.3333, 0.4924], ["Si", 0.1667, 0.6667, 0.4496], ["Si", 0.3333, 0.0, 0.4496], ["Si", 0.1667, 0.1667, 0.4496], ["Si", 0.3333, 0.5, 0.4496], ["Si", 0.5, 0.8333, 0.4496], ["Si", 0.5, 0.3333, 0.4496], ["Si", 0.6667, 0.6667, 0.4496], ["Si", 0.8333, 0.0, 0.4496], ["Si", 0.6667, 0.1667, 0.4496], ["Si", 0.8333, 0.5, 0.4496], ["Si", 0.0, 0.8333, 0.4496], ["Si", 0.0, 0.3333, 0.4496], ["C", 1.0, 0.5, 0.4355], ["C", 0.1667, 0.8333, 0.4355], ["C", 0.0, 0.0, 0.4355], ["C", 0.1667, 0.3333, 0.4355], ["C", 0.3333, 0.6667, 0.4355], ["C", 0.3333, 0.1667, 0.4355], ["C", 0.5, 0.5, 0.4355], ["C", 0.6667, 0.8333, 0.4355], ["C", 0.5, 1.0, 0.4355], ["C", 0.6667, 0.3333, 0.4355], ["C", 0.8333, 0.6667, 0.4355], ["C", 0.8333, 0.1667, 0.4355], ["Si", 1.0, 0.5, 0.3926], ["Si", 0.1667, 0.8333, 0.3926], ["Si", 0.0, 0.0, 0.3926], ["Si", 0.1667, 0.3333, 0.3926], ["Si", 0.3333, 0.6667, 0.3926], ["Si", 0.3333, 0.1667, 0.3926], ["Si", 0.5, 0.5, 0.3926], ["Si", 0.6667, 0.8333, 0.3926], ["Si", 0.5, 1.0, 0.3926], ["Si", 0.6667, 0.3333, 0.3926], ["Si", 0.8333, 0.6667, 0.3926], ["Si", 0.8333, 0.1667, 0.3926], ["C", 0.1667, 0.6667, 0.3783], ["C", 0.3333, 0.0, 0.3783], ["C", 0.1667, 0.1667, 0.3783], ["C", 0.3333, 0.5, 0.3783], ["C", 0.5, 0.8333, 0.3783], ["C", 0.5, 0.3333, 0.3783], ["C", 0.6667, 0.6667, 0.3783], ["C", 0.8333, 0.0, 0.3783], ["C", 0.6667, 0.1667, 0.3783], ["C", 0.8333, 0.5, 0.3783], ["C", 0.0, 0.8333, 0.3783], ["C", 0.0, 0.3333, 0.3783], ["H", 0.1667, 0.6667, 0.3541], ["H", 0.3333, 0.0, 0.3541], ["H", 0.1667, 0.1667, 0.3541], ["H", 0.3333, 0.5, 0.3541], ["H", 0.5, 0.8333, 0.3541], ["H", 0.5, 0.3333, 0.3541], ["H", 0.6667, 0.6667, 0.3541], ["H", 0.8333, 0.0, 0.3541], ["H", 0.6667, 0.1667, 0.3541], ["H", 0.8333, 0.5, 0.3541], ["H", 0.0, 0.8333, 0.3541], ["H", 0.0, 0.3333, 0.3541], ["Si", 0.9994, 0.5007, 0.9982], ["Si", 0.1677, 0.8335, 0.9999], ["Si", 0.9964, 0.9938, 0.0012], ["Si", 0.166, 0.3307, 0.0003], ["Si", 0.3356, 0.6649, 0.9985], ["Si", 0.3328, 0.1627, 0.0027], ["Si", 0.4982, 0.4958, 0.999], ["Si", 0.6676, 0.8298, 0.9999], ["Si", 0.5013, 0.9985, 0.9997], ["Si", 0.6664, 0.3333, 0.0008], ["Si", 0.8312, 0.6615, 0.0006], ["Si", 0.8342, 0.165, 0.9996], ["C", 0.1682, 0.6649, 0.0127], ["C", 0.3351, 0.9977, 0.0148], ["C", 0.164, 0.1632, 0.0147], ["C", 0.3323, 0.4982, 0.0135], ["C", 0.5004, 0.831, 0.0136], ["C", 0.4993, 0.3314, 0.0147], ["C", 0.6648, 0.6629, 0.014], ["C", 0.8321, 0.9971, 0.0143], ["C", 0.6668, 0.1657, 0.0137], ["C", 0.834, 0.4975, 0.0146], ["C", 0.9987, 0.8296, 0.0145], ["C", 0.0007, 0.3341, 0.0132], ["Si", 0.1669, 0.666, 0.0564], ["Si", 0.3339, 0.9994, 0.0574], ["Si", 0.1658, 0.1661, 0.0575], ["Si", 0.3331, 0.5001, 0.0567], ["Si", 0.4998, 0.8327, 0.0568], ["Si", 0.5002, 0.3335, 0.0574], ["Si", 0.6661, 0.666, 0.0569], ["Si", 0.8329, 0.9993, 0.0571], ["Si", 0.6666, 0.1664, 0.0569], ["Si", 0.8338, 0.4996, 0.0572], ["Si", 0.9996, 0.8326, 0.0572], ["Si", 0.0002, 0.334, 0.0566], ["C", 0.1667, 0.5, 0.0712], ["C", 0.3333, 0.8333, 0.0712], ["C", 0.1667, 1.0, 0.0712], ["C", 0.3333, 0.3333, 0.0712], ["C", 0.5, 0.6667, 0.0712], ["C", 0.5, 0.1667, 0.0712], ["C", 0.6667, 0.5, 0.0712], ["C", 0.8333, 0.8333, 0.0712], ["C", 0.6667, 1.0, 0.0712], ["C", 0.8333, 0.3333, 0.0712], ["C", 0.0, 0.6667, 0.0712], ["C", 0.0, 0.1667, 0.0712], ["Si", 0.1667, 0.5, 0.1141], ["Si", 0.3333, 0.8333, 0.1141], ["Si", 0.1667, 1.0, 0.1141], ["Si", 0.3333, 0.3333, 0.1141], ["Si", 0.5, 0.6667, 0.1141], ["Si", 0.5, 0.1667, 0.1141], ["Si", 0.6667, 0.5, 0.1141], ["Si", 0.8333, 0.8333, 0.1141], ["Si", 0.6667, 1.0, 0.1141], ["Si", 0.8333, 0.3333, 0.1141], ["Si", 0.0, 0.6667, 0.1141], ["Si", 0.0, 0.1667, 0.1141], ["C", 0.1667, 0.6667, 0.1284], ["C", 0.3333, 0.0, 0.1284], ["C", 0.1667, 0.1667, 0.1284], ["C", 0.3333, 0.5, 0.1284], ["C", 0.5, 0.8333, 0.1284], ["C", 0.5, 0.3333, 0.1284], ["C", 0.6667, 0.6667, 0.1284], ["C", 0.8333, 0.0, 0.1284], ["C", 0.6667, 0.1667, 0.1284], ["C", 0.8333, 0.5, 0.1284], ["C", 0.0, 0.8333, 0.1284], ["C", 0.0, 0.3333, 0.1284], ["Si", 0.1667, 0.6667, 0.1711], ["Si", 0.3333, 0.0, 0.1711], ["Si", 0.1667, 0.1667, 0.1711], ["Si", 0.3333, 0.5, 0.1711], ["Si", 0.5, 0.8333, 0.1711], ["Si", 0.5, 0.3333, 0.1711], ["Si", 0.6667, 0.6667, 0.1711], ["Si", 0.8333, 0.0, 0.1711], ["Si", 0.6667, 0.1667, 0.1711], ["Si", 0.8333, 0.5, 0.1711], ["Si", 0.0, 0.8333, 0.1711], ["Si", 0.0, 0.3333, 0.1711], ["C", 1.0, 0.5, 0.1852], ["C", 0.1667, 0.8333, 0.1852], ["C", 0.0, 0.0, 0.1852], ["C", 0.1667, 0.3333, 0.1852], ["C", 0.3333, 0.6667, 0.1852], ["C", 0.3333, 0.1667, 0.1852], ["C", 0.5, 0.5, 0.1852], ["C", 0.6667, 0.8333, 0.1852], ["C", 0.5, 1.0, 0.1852], ["C", 0.6667, 0.3333, 0.1852], ["C", 0.8333, 0.6667, 0.1852], ["C", 0.8333, 0.1667, 0.1852], ["Si", 1.0, 0.5, 0.2281], ["Si", 0.1667, 0.8333, 0.2281], ["Si", 0.0, 0.0, 0.2281], ["Si", 0.1667, 0.3333, 0.2281], ["Si", 0.3333, 0.6667, 0.2281], ["Si", 0.3333, 0.1667, 0.2281], ["Si", 0.5, 0.5, 0.2281], ["Si", 0.6667, 0.8333, 0.2281], ["Si", 0.5, 1.0, 0.2281], ["Si", 0.6667, 0.3333, 0.2281], ["Si", 0.8333, 0.6667, 0.2281], ["Si", 0.8333, 0.1667, 0.2281], ["C", 0.1667, 0.6667, 0.2424], ["C", 0.3333, 0.0, 0.2424], ["C", 0.1667, 0.1667, 0.2424], ["C", 0.3333, 0.5, 0.2424], ["C", 0.5, 0.8333, 0.2424], ["C", 0.5, 0.3333, 0.2424], ["C", 0.6667, 0.6667, 0.2424], ["C", 0.8333, 0.0, 0.2424], ["C", 0.6667, 0.1667, 0.2424], ["C", 0.8333, 0.5, 0.2424], ["C", 0.0, 0.8333, 0.2424], ["C", 0.0, 0.3333, 0.2424], ["H", 0.1667, 0.6667, 0.2667], ["H", 0.3333, 0.0, 0.2667], ["H", 0.1667, 0.1667, 0.2667], ["H", 0.3333, 0.5, 0.2667], ["H", 0.5, 0.8333, 0.2667], ["H", 0.5, 0.3333, 0.2667], ["H", 0.6667, 0.6667, 0.2667], ["H", 0.8333, 0.0, 0.2667], ["H", 0.6667, 0.1667, 0.2667], ["H", 0.8333, 0.5, 0.2667], ["H", 0.0, 0.8333, 0.2667], ["H", 0.0, 0.3333, 0.2667], ["Al", 0.4842, 0.9445, 0.884], ["O", 0.8204, 0.6615, 0.6569], ["O", 0.1585, 0.2599, 0.8471], ["O", 0.1662, 0.8334, 0.657], ["O", 0.2184, 0.9949, 0.8391], ["Al", 0.4646, 0.2335, 0.7595], ["Lu", 0.1404, 0.4927, 0.75], ["O", 0.171, 0.8427, 0.9637], ["O", 0.093, 0.6264, 0.8633], ["O", 0.939, 0.4764, 0.7649], ["O", 0.6667, 0.3443, 0.9633], ["O", 0.237, 0.2105, 0.9144], ["Lu", 0.0352, 0.5262, 0.8151], ["O", 0.7218, 0.4916, 0.8557], ["O", 0.7972, 0.3671, 0.7029], ["Lu", 0.9287, 0.6921, 0.8662], ["Lu", 0.5143, 0.58, 0.7527], ["O", 0.4831, 0.4891, 0.842], ["O", 0.7117, 0.7057, 0.888], ["O", 0.7773, 0.1026, 0.7749], ["O", 0.891, 0.6049, 0.9127], ["O", 0.7857, 0.8695, 0.7242], ["Lu", 0.9747, 0.1814, 0.816], ["Lu", 0.9761, 0.3589, 0.6817], ["O", 0.3075, 0.5283, 0.8847], ["Lu", 0.285, 0.8856, 0.7566], ["O", 0.296, 0.4267, 0.7341], ["O", 0.4974, 0.6839, 0.7109], ["O", 0.5924, 0.9049, 0.9109], ["O", 0.633, 0.2768, 0.774], ["O", 0.0104, 0.998, 0.66], ["Al", 0.2771, 0.6693, 0.8687], ["Lu", 0.7864, 0.2545, 0.7447], ["Lu", 0.9141, 0.0546, 0.6979], ["O", 0.1557, 0.341, 0.6586], ["Lu", 0.1801, 0.2139, 0.7579], ["O", 0.1061, 0.0886, 0.7184], ["Lu", 0.0439, 0.8874, 0.8067], ["O", 0.3552, 0.6729, 0.96], ["O", 0.8408, 0.1617, 0.6587], ["Al", 0.5107, 0.8379, 0.9466], ["O", 0.073, 0.8262, 0.7616], ["Al", 0.5962, 0.5284, 0.8747], ["O", 0.5179, 0.7435, 0.7827], ["O", 0.6756, 0.0737, 0.8669], ["Al", 0.3888, 0.7508, 0.8079], ["O", 0.6641, 0.8293, 0.9621], ["O", 0.941, 0.659, 0.8165], ["Al", 0.8173, 0.527, 0.6836], ["Al", 0.1435, 0.6951, 0.6847], ["Al", 0.3704, 0.0699, 0.8168], ["O", 0.5054, 0.9899, 0.9623], ["Lu", 0.8547, 0.8039, 0.9291], ["O", 0.2861, 0.8496, 0.7084], ["Lu", 0.7831, 0.1206, 0.9196], ["O", 0.3189, 0.7941, 0.9007], ["O", 0.5333, 0.2147, 0.8299], ["O", 0.9898, 0.5097, 0.9606], ["O", 0.3525, 0.1726, 0.659], ["O", 0.8394, 0.1632, 0.9635], ["Al", 0.2997, 0.4429, 0.8484], ["O", 0.7676, 0.3144, 0.9136], ["Lu", 0.3423, 0.4497, 0.9274], ["Lu", 0.3257, 0.4992, 0.6875], ["Lu", 0.8846, 0.6334, 0.7483], ["O", 0.6634, 0.8565, 0.6587], ["Lu", 0.7582, 0.8948, 0.7741], ["O", 0.488, 0.4841, 0.9626], ["Lu", 0.5669, 0.2042, 0.6881], ["O", 0.7557, 0.9683, 0.8211], ["O", 0.1058, 0.341, 0.7849], ["O", 0.6852, 0.3744, 0.6557], ["Lu", 0.2059, 0.0122, 0.6895], ["O", 0.9993, 0.0386, 0.7849], ["O", 0.1706, 0.3138, 0.9625], ["O", 0.2683, 0.5748, 0.8294], ["O", 0.4788, 0.1054, 0.8937], ["O", 0.9019, 0.027, 0.8998], ["O", 0.4403, 0.82, 0.8502], ["O", 0.7199, 0.6462, 0.7777], ["Lu", 0.4985, 0.8729, 0.6912], ["O", 0.5104, 0.4127, 0.9046], ["Lu", 0.629, 0.4519, 0.8086], ["O", 0.9355, 0.8967, 0.8482], ["Lu", 0.6867, 0.706, 0.688], ["O", 0.3193, 0.1556, 0.9654], ["O", 0.2344, 0.6848, 0.7801], ["Lu", 0.686, 0.2795, 0.8688], ["O", 0.6226, 0.0696, 0.7154], ["O", 0.5029, 0.0209, 0.6574], ["O", 0.0575, 0.8704, 0.9035], ["O", 0.5028, 0.5231, 0.6588], ["O", 0.9982, 0.5387, 0.6557], ["Al", 0.8249, 0.467, 0.9404], ["Lu", 0.1173, 0.0629, 0.876], ["O", 0.3096, 0.0932, 0.7801], ["Lu", 0.4835, 0.232, 0.9299], ["O", 0.1588, 0.5505, 0.7028], ["Lu", 0.1245, 0.7281, 0.9249], ["O", 0.407, 0.1649, 0.7231], ["O", 0.4252, 0.9458, 0.8005], ["O", 0.447, 0.3759, 0.7752], ["O", 0.9766, 0.2578, 0.7231], ["O", 0.6958, 0.5445, 0.7141], ["O", 0.9805, 0.6653, 0.7036], ["Al", 0.1602, 0.1479, 0.9498], ["O", 0.0019, 0.9956, 0.963], ["Lu", 0.7384, 0.8986, 0.8658], ["Lu", 0.6572, 0.1011, 0.8126], ["O", 0.3295, 0.6854, 0.6585], ["O", 0.8573, 0.3062, 0.829], ["O", 0.8269, 0.6503, 0.9638]]}, "structure_after_r2scan": {"lattice_angstrom": [[9.228, 5.328, 0.0], [-9.228, 5.328, 0.0], [0.0, 0.0, 44.148]], "sites_fractional": [["Si", 0.999, 0.5075, 0.6185], ["Si", 0.1654, 0.8326, 0.6202], ["Si", 0.0035, 0.9999, 0.6219], ["Si", 0.163, 0.3331, 0.6208], ["Si", 0.3316, 0.67, 0.6213], ["Si", 0.3372, 0.17, 0.6217], ["Si", 0.4995, 0.5036, 0.6212], ["Si", 0.6663, 0.8385, 0.6213], ["Si", 0.4985, 0.0038, 0.6206], ["Si", 0.6703, 0.3415, 0.6191], ["Si", 0.8312, 0.6677, 0.6199], ["Si", 0.8316, 0.1634, 0.6211], ["C", 0.1678, 0.6691, 0.6056], ["C", 0.3317, 0.0014, 0.6066], ["C", 0.1683, 0.1686, 0.6075], ["C", 0.3313, 0.5016, 0.6073], ["C", 0.4992, 0.8363, 0.6071], ["C", 0.5006, 0.3371, 0.6067], ["C", 0.6655, 0.6706, 0.6068], ["C", 0.8357, 0.0004, 0.607], ["C", 0.6672, 0.1696, 0.607], ["C", 0.8338, 0.5048, 0.6046], ["C", 0.9994, 0.8336, 0.6066], ["C", 0.9969, 0.3353, 0.6071], ["Si", 0.1672, 0.6672, 0.5633], ["Si", 0.3328, 0.0002, 0.5639], ["Si", 0.1671, 0.1668, 0.5643], ["Si", 0.3329, 0.5002, 0.5642], ["Si", 0.4997, 0.8336, 0.564], ["Si", 0.4996, 0.3338, 0.5639], ["Si", 0.6664, 0.6675, 0.564], ["Si", 0.8339, 0.9997, 0.5641], ["Si", 0.6668, 0.167, 0.5639], ["Si", 0.8334, 0.5009, 0.5628], ["Si", 0.9997, 0.8334, 0.5638], ["Si", 0.9992, 0.3334, 0.5639], ["C", 0.1667, 0.5, 0.5496], ["C", 0.3333, 0.8333, 0.5496], ["C", 0.1667, 1.0, 0.5496], ["C", 0.3333, 0.3333, 0.5496], ["C", 0.5, 0.6667, 0.5496], ["C", 0.5, 0.1667, 0.5496], ["C", 0.6667, 0.5, 0.5496], ["C", 0.8333, 0.8333, 0.5496], ["C", 0.6667, 1.0, 0.5496], ["C", 0.8333, 0.3333, 0.5496], ["C", 0.0, 0.6667, 0.5496], ["C", 0.0, 0.1667, 0.5496], ["Si", 0.1667, 0.5, 0.5067], ["Si", 0.3333, 0.8333, 0.5067], ["Si", 0.1667, 1.0, 0.5067], ["Si", 0.3333, 0.3333, 0.5067], ["Si", 0.5, 0.6667, 0.5067], ["Si", 0.5, 0.1667, 0.5067], ["Si", 0.6667, 0.5, 0.5067], ["Si", 0.8333, 0.8333, 0.5067], ["Si", 0.6667, 1.0, 0.5067], ["Si", 0.8333, 0.3333, 0.5067], ["Si", 0.0, 0.6667, 0.5067], ["Si", 0.0, 0.1667, 0.5067], ["C", 0.1667, 0.6667, 0.4924], ["C", 0.3333, 0.0, 0.4924], ["C", 0.1667, 0.1667, 0.4924], ["C", 0.3333, 0.5, 0.4924], ["C", 0.5, 0.8333, 0.4924], ["C", 0.5, 0.3333, 0.4924], ["C", 0.6667, 0.6667, 0.4924], ["C", 0.8333, 0.0, 0.4924], ["C", 0.6667, 0.1667, 0.4924], ["C", 0.8333, 0.5, 0.4924], ["C", 0.0, 0.8333, 0.4924], ["C", 0.0, 0.3333, 0.4924], ["Si", 0.1667, 0.6667, 0.4496], ["Si", 0.3333, 0.0, 0.4496], ["Si", 0.1667, 0.1667, 0.4496], ["Si", 0.3333, 0.5, 0.4496], ["Si", 0.5, 0.8333, 0.4496], ["Si", 0.5, 0.3333, 0.4496], ["Si", 0.6667, 0.6667, 0.4496], ["Si", 0.8333, 0.0, 0.4496], ["Si", 0.6667, 0.1667, 0.4496], ["Si", 0.8333, 0.5, 0.4496], ["Si", 0.0, 0.8333, 0.4496], ["Si", 0.0, 0.3333, 0.4496], ["C", 1.0, 0.5, 0.4355], ["C", 0.1667, 0.8333, 0.4355], ["C", 0.0, 0.0, 0.4355], ["C", 0.1667, 0.3333, 0.4355], ["C", 0.3333, 0.6667, 0.4355], ["C", 0.3333, 0.1667, 0.4355], ["C", 0.5, 0.5, 0.4355], ["C", 0.6667, 0.8333, 0.4355], ["C", 0.5, 1.0, 0.4355], ["C", 0.6667, 0.3333, 0.4355], ["C", 0.8333, 0.6667, 0.4355], ["C", 0.8333, 0.1667, 0.4355], ["Si", 1.0, 0.5, 0.3926], ["Si", 0.1667, 0.8333, 0.3926], ["Si", 0.0, 0.0, 0.3926], ["Si", 0.1667, 0.3333, 0.3926], ["Si", 0.3333, 0.6667, 0.3926], ["Si", 0.3333, 0.1667, 0.3926], ["Si", 0.5, 0.5, 0.3926], ["Si", 0.6667, 0.8333, 0.3926], ["Si", 0.5, 1.0, 0.3926], ["Si", 0.6667, 0.3333, 0.3926], ["Si", 0.8333, 0.6667, 0.3926], ["Si", 0.8333, 0.1667, 0.3926], ["C", 0.1667, 0.6667, 0.3783], ["C", 0.3333, 0.0, 0.3783], ["C", 0.1667, 0.1667, 0.3783], ["C", 0.3333, 0.5, 0.3783], ["C", 0.5, 0.8333, 0.3783], ["C", 0.5, 0.3333, 0.3783], ["C", 0.6667, 0.6667, 0.3783], ["C", 0.8333, 0.0, 0.3783], ["C", 0.6667, 0.1667, 0.3783], ["C", 0.8333, 0.5, 0.3783], ["C", 0.0, 0.8333, 0.3783], ["C", 0.0, 0.3333, 0.3783], ["H", 0.1667, 0.6667, 0.3541], ["H", 0.3333, 0.0, 0.3541], ["H", 0.1667, 0.1667, 0.3541], ["H", 0.3333, 0.5, 0.3541], ["H", 0.5, 0.8333, 0.3541], ["H", 0.5, 0.3333, 0.3541], ["H", 0.6667, 0.6667, 0.3541], ["H", 0.8333, 0.0, 0.3541], ["H", 0.6667, 0.1667, 0.3541], ["H", 0.8333, 0.5, 0.3541], ["H", 0.0, 0.8333, 0.3541], ["H", 0.0, 0.3333, 0.3541], ["Si", 0.9995, 0.4967, 0.0002], ["Si", 0.1672, 0.8331, 0.9998], ["Si", 0.9944, 0.9909, 0.0013], ["Si", 0.1668, 0.3277, 0.9997], ["Si", 0.3291, 0.6617, 0.0], ["Si", 0.3346, 0.1639, 0.0016], ["Si", 0.4995, 0.5009, 0.9979], ["Si", 0.6689, 0.8327, 0.0004], ["Si", 0.5015, 0.9979, 0.0], ["Si", 0.6676, 0.3328, 0.0003], ["Si", 0.8344, 0.6626, 0.0006], ["Si", 0.8359, 0.1685, 0.9995], ["C", 0.1653, 0.6645, 0.0139], ["C", 0.336, 0.9986, 0.0144], ["C", 0.1647, 0.1608, 0.0144], ["C", 0.3314, 0.4967, 0.0135], ["C", 0.4992, 0.8299, 0.0138], ["C", 0.5005, 0.3337, 0.0135], ["C", 0.6669, 0.6653, 0.0137], ["C", 0.8328, 0.9996, 0.0142], ["C", 0.6669, 0.165, 0.0139], ["C", 0.8335, 0.4964, 0.0148], ["C", 0.9998, 0.83, 0.015], ["C", 0.0027, 0.3319, 0.014], ["Si", 0.1661, 0.666, 0.0568], ["Si", 0.334, 0.9997, 0.0571], ["Si", 0.166, 0.1655, 0.0572], ["Si", 0.3327, 0.4993, 0.0566], ["Si", 0.4997, 0.8326, 0.0569], ["Si", 0.5004, 0.3339, 0.0567], ["Si", 0.6663, 0.6662, 0.0566], ["Si", 0.8331, 0.9999, 0.0571], ["Si", 0.6665, 0.1663, 0.0568], ["Si", 0.8333, 0.4992, 0.0571], ["Si", 1.0, 0.8327, 0.0573], ["Si", 0.0007, 0.3332, 0.0569], ["C", 0.1667, 0.5, 0.0712], ["C", 0.3333, 0.8333, 0.0712], ["C", 0.1667, 1.0, 0.0712], ["C", 0.3333, 0.3333, 0.0712], ["C", 0.5, 0.6667, 0.0712], ["C", 0.5, 0.1667, 0.0712], ["C", 0.6667, 0.5, 0.0712], ["C", 0.8333, 0.8333, 0.0712], ["C", 0.6667, 1.0, 0.0712], ["C", 0.8333, 0.3333, 0.0712], ["C", 0.0, 0.6667, 0.0712], ["C", 0.0, 0.1667, 0.0712], ["Si", 0.1667, 0.5, 0.1141], ["Si", 0.3333, 0.8333, 0.1141], ["Si", 0.1667, 1.0, 0.1141], ["Si", 0.3333, 0.3333, 0.1141], ["Si", 0.5, 0.6667, 0.1141], ["Si", 0.5, 0.1667, 0.1141], ["Si", 0.6667, 0.5, 0.1141], ["Si", 0.8333, 0.8333, 0.1141], ["Si", 0.6667, 1.0, 0.1141], ["Si", 0.8333, 0.3333, 0.1141], ["Si", 0.0, 0.6667, 0.1141], ["Si", 0.0, 0.1667, 0.1141], ["C", 0.1667, 0.6667, 0.1284], ["C", 0.3333, 0.0, 0.1284], ["C", 0.1667, 0.1667, 0.1284], ["C", 0.3333, 0.5, 0.1284], ["C", 0.5, 0.8333, 0.1284], ["C", 0.5, 0.3333, 0.1284], ["C", 0.6667, 0.6667, 0.1284], ["C", 0.8333, 0.0, 0.1284], ["C", 0.6667, 0.1667, 0.1284], ["C", 0.8333, 0.5, 0.1284], ["C", 0.0, 0.8333, 0.1284], ["C", 0.0, 0.3333, 0.1284], ["Si", 0.1667, 0.6667, 0.1711], ["Si", 0.3333, 0.0, 0.1711], ["Si", 0.1667, 0.1667, 0.1711], ["Si", 0.3333, 0.5, 0.1711], ["Si", 0.5, 0.8333, 0.1711], ["Si", 0.5, 0.3333, 0.1711], ["Si", 0.6667, 0.6667, 0.1711], ["Si", 0.8333, 0.0, 0.1711], ["Si", 0.6667, 0.1667, 0.1711], ["Si", 0.8333, 0.5, 0.1711], ["Si", 0.0, 0.8333, 0.1711], ["Si", 0.0, 0.3333, 0.1711], ["C", 1.0, 0.5, 0.1852], ["C", 0.1667, 0.8333, 0.1852], ["C", 0.0, 0.0, 0.1852], ["C", 0.1667, 0.3333, 0.1852], ["C", 0.3333, 0.6667, 0.1852], ["C", 0.3333, 0.1667, 0.1852], ["C", 0.5, 0.5, 0.1852], ["C", 0.6667, 0.8333, 0.1852], ["C", 0.5, 1.0, 0.1852], ["C", 0.6667, 0.3333, 0.1852], ["C", 0.8333, 0.6667, 0.1852], ["C", 0.8333, 0.1667, 0.1852], ["Si", 1.0, 0.5, 0.2281], ["Si", 0.1667, 0.8333, 0.2281], ["Si", 0.0, 0.0, 0.2281], ["Si", 0.1667, 0.3333, 0.2281], ["Si", 0.3333, 0.6667, 0.2281], ["Si", 0.3333, 0.1667, 0.2281], ["Si", 0.5, 0.5, 0.2281], ["Si", 0.6667, 0.8333, 0.2281], ["Si", 0.5, 1.0, 0.2281], ["Si", 0.6667, 0.3333, 0.2281], ["Si", 0.8333, 0.6667, 0.2281], ["Si", 0.8333, 0.1667, 0.2281], ["C", 0.1667, 0.6667, 0.2424], ["C", 0.3333, 0.0, 0.2424], ["C", 0.1667, 0.1667, 0.2424], ["C", 0.3333, 0.5, 0.2424], ["C", 0.5, 0.8333, 0.2424], ["C", 0.5, 0.3333, 0.2424], ["C", 0.6667, 0.6667, 0.2424], ["C", 0.8333, 0.0, 0.2424], ["C", 0.6667, 0.1667, 0.2424], ["C", 0.8333, 0.5, 0.2424], ["C", 0.0, 0.8333, 0.2424], ["C", 0.0, 0.3333, 0.2424], ["H", 0.1667, 0.6667, 0.2667], ["H", 0.3333, 0.0, 0.2667], ["H", 0.1667, 0.1667, 0.2667], ["H", 0.3333, 0.5, 0.2667], ["H", 0.5, 0.8333, 0.2667], ["H", 0.5, 0.3333, 0.2667], ["H", 0.6667, 0.6667, 0.2667], ["H", 0.8333, 0.0, 0.2667], ["H", 0.6667, 0.1667, 0.2667], ["H", 0.8333, 0.5, 0.2667], ["H", 0.0, 0.8333, 0.2667], ["H", 0.0, 0.3333, 0.2667], ["Al", 0.4605, 0.887, 0.8829], ["O", 0.8184, 0.6534, 0.657], ["O", 0.1444, 0.2046, 0.8468], ["O", 0.1627, 0.8218, 0.6573], ["O", 0.1954, 0.9454, 0.8355], ["Al", 0.4635, 0.2096, 0.7587], ["Lu", 0.1319, 0.4445, 0.749], ["O", 0.1738, 0.8408, 0.9636], ["O", 0.082, 0.5788, 0.8573], ["O", 0.9353, 0.4304, 0.7648], ["O", 0.6723, 0.3308, 0.9629], ["O", 0.1967, 0.1659, 0.9125], ["Lu", 0.0143, 0.4673, 0.8132], ["O", 0.7047, 0.4301, 0.8588], ["O", 0.7929, 0.3566, 0.7051], ["Lu", 0.9141, 0.6243, 0.8684], ["Lu", 0.5072, 0.5397, 0.7515], ["O", 0.4725, 0.4361, 0.844], ["O", 0.6871, 0.6447, 0.891], ["O", 0.755, 0.0555, 0.7749], ["O", 0.8981, 0.5244, 0.9124], ["O", 0.774, 0.8553, 0.7221], ["Lu", 0.9642, 0.1324, 0.8157], ["Lu", 0.9686, 0.3456, 0.682], ["O", 0.2898, 0.4751, 0.8845], ["Lu", 0.2655, 0.8321, 0.7575], ["O", 0.2896, 0.3873, 0.7321], ["O", 0.4874, 0.6644, 0.7118], ["O", 0.5616, 0.8539, 0.9121], ["O", 0.6416, 0.2811, 0.7704], ["O", 0.0169, 0.9943, 0.6589], ["Al", 0.258, 0.6134, 0.8674], ["Lu", 0.7755, 0.2155, 0.7451], ["Lu", 0.9108, 0.0358, 0.6961], ["O", 0.1494, 0.3321, 0.658], ["Lu", 0.1798, 0.1709, 0.7584], ["O", 0.091, 0.0505, 0.7191], ["Lu", 0.0033, 0.8165, 0.8078], ["O", 0.3334, 0.6712, 0.9622], ["O", 0.8355, 0.1528, 0.6583], ["Al", 0.4925, 0.8173, 0.9486], ["O", 0.054, 0.7627, 0.7647], ["Al", 0.5799, 0.4663, 0.877], ["O", 0.5107, 0.7009, 0.7829], ["O", 0.6525, 0.0072, 0.8658], ["Al", 0.3723, 0.6921, 0.8073], ["O", 0.666, 0.8443, 0.9625], ["O", 0.8896, 0.5767, 0.8164], ["Al", 0.815, 0.5149, 0.6825], ["Al", 0.1395, 0.68, 0.6848], ["Al", 0.3548, 0.0205, 0.815], ["O", 0.5051, 0.9871, 0.9616], ["Lu", 0.8405, 0.7751, 0.9278], ["O", 0.2808, 0.8326, 0.7086], ["Lu", 0.7631, 0.0515, 0.9243], ["O", 0.2885, 0.7388, 0.8986], ["O", 0.5246, 0.1596, 0.8274], ["O", 0.9935, 0.49, 0.9628], ["O", 0.3523, 0.1687, 0.6588], ["O", 0.8434, 0.1836, 0.9629], ["Al", 0.2874, 0.388, 0.8483], ["O", 0.73, 0.2324, 0.9144], ["Lu", 0.3422, 0.404, 0.9256], ["Lu", 0.3201, 0.4828, 0.6871], ["Lu", 0.8662, 0.5743, 0.7473], ["O", 0.6636, 0.8475, 0.6589], ["Lu", 0.7522, 0.8537, 0.7713], ["O", 0.4907, 0.506, 0.9616], ["Lu", 0.5631, 0.1974, 0.6883], ["O", 0.753, 0.9138, 0.8206], ["O", 0.0929, 0.2887, 0.784], ["O", 0.6877, 0.3654, 0.6558], ["Lu", 0.209, 0.0018, 0.689], ["O", 0.9895, 0.987, 0.7848], ["O", 0.1712, 0.302, 0.9623], ["O", 0.2559, 0.5165, 0.8285], ["O", 0.4541, 0.0481, 0.8913], ["O", 0.8757, 0.9681, 0.8996], ["O", 0.4272, 0.7615, 0.8498], ["O", 0.7192, 0.6194, 0.7761], ["Lu", 0.4935, 0.8586, 0.6911], ["O", 0.4937, 0.3474, 0.9068], ["Lu", 0.636, 0.4219, 0.8091], ["O", 0.9123, 0.8256, 0.8511], ["Lu", 0.6769, 0.6884, 0.6876], ["O", 0.3239, 0.1573, 0.9638], ["O", 0.2225, 0.6303, 0.7799], ["Lu", 0.6721, 0.2174, 0.8669], ["O", 0.6064, 0.0542, 0.7158], ["O", 0.4997, 0.0117, 0.6577], ["O", 0.0328, 0.8108, 0.9046], ["O", 0.4982, 0.5143, 0.6582], ["O", 0.995, 0.5281, 0.656], ["Al", 0.8314, 0.3856, 0.9397], ["Lu", 0.1003, 0.0063, 0.8757], ["O", 0.3151, 0.0539, 0.777], ["Lu", 0.4915, 0.17, 0.931], ["O", 0.1541, 0.5335, 0.7039], ["Lu", 0.1142, 0.6876, 0.9298], ["O", 0.4007, 0.1629, 0.7215], ["O", 0.4034, 0.888, 0.801], ["O", 0.4334, 0.3408, 0.7768], ["O", 0.9666, 0.2322, 0.7216], ["O", 0.6827, 0.5236, 0.7132], ["O", 0.9744, 0.6471, 0.7039], ["Al", 0.1524, 0.1296, 0.9498], ["O", 0.9909, 0.9866, 0.9632], ["Lu", 0.7151, 0.8343, 0.8648], ["Lu", 0.6346, 0.0264, 0.814], ["O", 0.3236, 0.6745, 0.6588], ["O", 0.8415, 0.2468, 0.8296], ["O", 0.8407, 0.6595, 0.9644]]}, "definitions": "The barrier for holes is the channel's valence edge less the insulator's, and that for electrons is the insulator's conduction edge less the channel's. By our own rule, the glass's valence edge passes over one filled level for every 20 anions, which in oxides usually puts it 0.2 to 0.7 eV under the highest, and with nitrogen can put it further. Its conduction edge passes over up to as many empty levels that are spread over fewer than ten atoms.", "run_times": ["r²SCAN and HSE06 on the channel's crystal (8 atoms): 8 s on 16 vCPUs (Intel Xeon).", "melt, quench and vibrations of the glass with PET-MAD, 6 runs (100 atoms): 756 to 827 s each on 4 vCPUs (Intel Xeon).", "r²SCAN relaxation of the glass in the DFT code, 6 runs (100 atoms): 204 to 992 s each on 16 vCPUs (AMD EPYC, Intel Xeon).", "levels of the glass in the DFT code, once with HSE06 and twice with dielectric-dependent PBE0, 6 runs (100 atoms): 397 to 577 s each on 16 vCPUs (AMD EPYC).", "melt and quench of the insulator on the channel with PET-MAD, 10 runs (280 atoms): 597 to 1,494 s each on 16 vCPUs (AMD EPYC, Intel Xeon).", "r²SCAN relaxation of the stack in the DFT code, 10 runs (376 atoms): 216 to 457 s each on 16 vCPUs (AMD EPYC, Intel Xeon)."]}